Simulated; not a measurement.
{"formula": "LaYNi4In2", "space_group": "Pmm2", "property": "relaxed structure and formation energy", "method": {"name": "r²SCAN", "program": "dft", "known_error": "On alloys and other crystals with few anions or none in our tests, it missed measured formation enthalpies by 0.05 eV per atom and volumes by 1.5% on average. Its competing phases and elements may have used any of our builds. Put on one zero, their energies agreed within 0.13 meV per atom in nine of ten, but about one magnetic run in fifty ended in another state."}, "notes": ["A learned potential took the relaxation's first steps, and DFT finished it. No distortion of lower symmetry was looked for, except any that an order of spins or orbitals brings, so the crystal may be unstable against one.", "The hull is built from a list of measured and predicted phases of these elements, in the same method. Most of those were relaxed by a learned potential and then loosely by DFT, which in a few left the potential's cell as it was.", "In our tests the cohesive energies of 22 transition metals missed by 0.4 eV per atom on average, and a compound carries its elements' errors in proportion.", "The states at the Fermi level are averaged over about 0.1 eV.", "A label such as Ni1 counts that element's sites, in the structure's order.", "Our list of phases has no other structure of this formula, so none was compared."], "values": {"formation_energy_eV_per_atom": -0.44, "energy_above_hull_meV_per_atom": 16, "cohesive_energy_eV_per_atom": 4.37, "band_gap_eV": 0.0, "states_at_fermi_level_per_eV_per_atom": 0.47, "unenhanced_sommerfeld_coefficient_mJ_per_K2_per_mol_of_atoms": 1.11, "density_g_per_cm3": 7.78, "volume_Å3_per_atom": 18.46, "magnetic_order": "none", "dimensions_of_bonding": 3, "is_polar": true, "nearest_neighbours_Å": {"Ni–Ni": 2.49, "Ni–In": 2.59, "La–Ni": 2.66, "Y–Ni": 2.69}, "neighbours": {"La": "7 Ni (1 at 2.66, 2 at 2.80 and 4 at 3.09 Å), 6 In (4 at 3.34 and 2 at 3.44 Å) and 2 La at 4.03 Å", "Y": "7 Ni (1 at 2.69, 2 at 2.82 and 4 at 3.00 Å) and 6 In (4 at 3.32 and 2 at 3.35 Å)", "Ni1": "4 Ni at 2.53 Å, 2 In at 2.59 Å, 1 La at 2.66 Å and 2 Y at 2.82 Å", "Ni2": "4 Ni at 2.52 Å, 2 In at 2.64 Å, 1 Y at 2.69 Å and 2 La at 2.80 Å", "Ni3": "6 Ni at 2.49 to 2.69 Å, 2 In at 2.71 and 2.84 Å, 2 Y at 3.00 Å and 2 La at 3.09 Å", "In1": "4 Ni (2 at 2.59 and 2 at 2.71 Å), 4 Y at 3.32 Å, 2 In at 3.37 Å and 2 La at 3.44 Å", "In2": "4 Ni (2 at 2.64 and 2 at 2.84 Å), 4 La at 3.34 Å, 2 Y at 3.35 Å and 2 In at 3.37 Å"}, "lowest_mixture_of_other_formulas": [{"formula": "LaNiIn", "space_group": "C2/m", "share_of_atoms": 0.375, "formation_energy_eV_per_atom": -0.543, "structure_is_from": "OQMD"}, {"formula": "YNi4In", "space_group": "F-43m", "share_of_atoms": 0.375, "formation_energy_eV_per_atom": -0.362, "structure_is_by_analogy": true}, {"formula": "YNi2In", "space_group": "Pmma", "share_of_atoms": 0.25, "formation_energy_eV_per_atom": -0.466, "structure_is_by_analogy": true}], "energy_above_that_mixture_meV_per_atom": 16}, "structure": {"cell": {"a": 4.034, "b": 5.179, "c": 7.069}, "sites": [["La", "1a", 0, 0, 0], ["Y", "1b", 0, 0.5, 0.4674], ["Ni", "1a", 0, 0, 0.6242], ["Ni", "1b", 0, 0.5, 0.8476], ["Ni", "2h", 0.5, 0.2597, 0.728], ["In", "1c", 0.5, 0, 0.3945], ["In", "1d", 0.5, 0.5, 0.0886]], "relaxed_in": "r²SCAN", "before_relaxation": {"source": "a calculated one from the Open Quantum Materials Database", "space_group": "Pmm2", "cell": {"a": 4.079, "b": 5.181, "c": 7.077}, "sites": [["La", "1a", 0, 0, 0], ["Y", "1b", 0, 0.5, 0.4601], ["Ni", "1a", 0, 0, 0.6197], ["Ni", "1b", 0, 0.5, 0.8355], ["Ni", "2h", 0.5, 0.2564, 0.7249], ["In", "1c", 0.5, 0, 0.3879], ["In", "1d", 0.5, 0.5, 0.0825]]}}, "notes_on_the_results": {"notes": ["The formation energy is relative to double hcp La, hcp Y (ferromagnetic in r²SCAN, unlike the real metal; the moments lower that metal by about 40 meV per Y atom), ferromagnetic fcc Ni and tetragonal In.", "No lower state came from starting with parallel or opposed spins."]}, "run_times": {"relaxation_and_ground_state": ["The learned potential PET-OMat, first guess at the structure, which DFT may not use (8 atoms): 8 s on 4 vCPUs (AMD EPYC).", "r²SCAN single point, 9 runs (8 atoms): from 13 s (224 k-points, light settings) to 42 s (224 k-points, spin-polarised, light settings) on 4 vCPUs (AMD EPYC), summing to 4.1 min.", "r²SCAN single point, 3 runs (16 atoms, spin-polarised, light settings): from 21 s (112 k-points) to 25 s (128 k-points) on 16 vCPUs (AMD EPYC), summing to 69 s.", "r²SCAN relaxation, 2 runs (8 atoms): 12 s (280 k-points, 5 steps) and 20 s (600 k-points, 4 steps) on 16 vCPUs (AMD EPYC).", "r²SCAN single point with band energies (8 atoms, 280 k-points, bands at 270 k-points): 17 s on 16 vCPUs (AMD EPYC).", "Together these used 49 vCPU-minutes."]}}